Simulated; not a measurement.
{"formula": "Y2MgPdO6", "space_group": "P2_1/c", "property": "Bader charges", "method": {"name": "r²SCAN, with Bader's analysis of the density", "program": "our DFT code", "known_error": "In our tests on over 100 crystals, our DFT code's and VASP's mean charges of an element differed by 0.01 e in the median, and by about 0.3 e at most, in perchlorates, where our DFT code's match a calculation with all the electrons."}, "notes": ["A Bader charge is not an oxidation state: in a salt it's usually smaller, and in an alloy it also counts how the atoms share the space.", "Our own script averages the atoms' charges, and gives any maximum of the density on a bond between two like atoms of a non-metal or metalloid to those atoms.", "The remaining notes are on the crystal's structure and ground state.", "In our tests on compounds of Rh, Ir, Pd, Pt or Au with oxygen or a halogen, the gap in r²SCAN was typically 30 to 50% narrower than HSE06's, which may itself be too wide."], "structure": {"cell": {"a": 5.297, "b": 5.638, "c": 9.262, "beta": 124.62}, "sites": [["Y", "4e", 0.2697, 0.0723, 0.7491], ["Mg", "2a", 0, 0, 0], ["Pd", "2d", 0.5, 0, 0.5], ["O", "4e", 0.1364, 0.044, 0.2532], ["O", "4e", 0.2502, 0.6927, 0.0576], ["O", "4e", 0.3743, 0.1991, 0.06]], "relaxed_in": "r²SCAN", "starting_structure": "a calculated one from the Alexandria database"}, "values": {"mean_charges_e": {"Y": 2.25, "Mg": 1.75, "Pd": 1.46, "O": -1.28}, "mean_basin_volumes_Å3": {"Y": 12.1, "Mg": 4.4, "Pd": 10.5, "O": 12.4}}, "ground_state": {"method": "r²SCAN", "program": "our DFT code", "energy_above_hull_meV_per_atom": 10, "magnetic_order": "none"}, "run_times": {"this_property": ["Our DFT code, r²SCAN single point with Bader charges (20 atoms, 180 k-points): 11 s on 16 vCPUs (AMD EPYC)."]}}